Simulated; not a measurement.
{"formula": "TiTaRh2", "space_group": "P4/mmm", "property": "plasma frequency and Fermi velocity", "method": {"name": "r²SCAN", "program": "The DFT code and BoltzTraP2 26.3.1", "known_error": "In our tests on 28 metals, its plasma frequencies missed the measured ones by 13% in the median and were mostly too high, most of all in the magnets Fe and FeSn, at 1.7 and 2.6 times the measured."}, "notes": ["BoltzTraP2 interpolated the bands from 5244 irreducible k-points. The sums over the Fermi surface are at 300 K, without spin–orbit coupling. The plasma frequency is Drude's, unscreened. All electrons are taken to have one mean free path λ, which isn't calculated. Correlations that make electrons heavier are left out."], "structure": {"cell": {"a": 2.919, "c": 7.106}, "sites": [["Ti", "1a", 0, 0, 0], ["Ta", "1b", 0, 0, 0.5], ["Rh", "2h", 0.5, 0.5, 0.2236]], "relaxed_in": "r²SCAN", "starting_structure": "a calculated one from the Alexandria database"}, "values": {"plasma_frequency_eV": 4.46, "rms_fermi_velocity_1e5_m_per_s": 5.37, "resistivity_times_mean_free_path_1e-16_ohm_m2": 15.1, "lowest_plasma_frequency_eV": 2.89, "highest_plasma_frequency_eV": 5.07, "resistivity_times_mean_free_path_along_best_axis_1e-16_ohm_m2": 12.3, "resistivity_times_mean_free_path_along_worst_axis_1e-16_ohm_m2": 27.6}, "ground_state": {"method": "r²SCAN", "program": "dft", "energy_above_hull_meV_per_atom": 13, "magnetic_order": "none"}, "notes_on_the_results": {"notes": ["The plasma frequency is 5.07 eV in the ab plane and 2.89 along c, with a root mean square of 4.46. On their own k-mesh, these sums have 0.40 states per eV and atom at the Fermi level.", "The resistivity times λ is 12.3 × 10⁻¹⁶ Ω m² in the ab plane and 27.6 along c, with a harmonic mean of 15.1."]}, "run_times": {"this_property": ["r²SCAN single point with band energies, 7 runs (4 atoms, 726 k-points): from 8 s (bands at 126 k-points) to 12 s (bands at 320 k-points) on 4 vCPUs (AMD EPYC), summing to 67 s.", "r²SCAN single point with band energies, 4 runs (4 atoms, 726 k-points): from 8 s (bands at 1,748 k-points) to 13 s (bands at 1,932 k-points) on 16 vCPUs (AMD EPYC), summing to 39 s.", "BoltzTraP2, band interpolation and Boltzmann transport, 4 runs (4 atoms, 6 bands): from 12 s (126 irreducible k-points) to 32 s (1,932 irreducible k-points) on 4 vCPUs (AMD EPYC), summing to 71 s.", "BoltzTraP2, band interpolation and Boltzmann transport (4 atoms, 6 bands, 5,244 irreducible k-points): 2.5 min on 32 vCPUs (AMD EPYC).", "Together these used 1.7 vCPU-hours."]}}